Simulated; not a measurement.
{"formula": "V2CAs", "space_group": "P6_3/mmc", "property": "relaxed structure and ground state", "method": {"name": "PBEsol", "program": "dft", "in_general": "The crystal is relaxed with density functional theory in a plane-wave PAW code, using PBEsol, a GGA functional, with spin. DFT starts from a learned potential's guess (PET-MAD or PET-OMat) where that lies near the starting structure, and from the starting structure too where the guess goes far. A few collinear magnetic orders are tried wherever a moment survives, and the relaxation keeps the starting symmetry unless such an order lowers it. All this is at 0 K, for perfectly ordered crystals, without zero-point energy, spin–orbit coupling, a Hubbard U or long-range dispersion forces."}, "structure": {"cell": {"a": 3.07, "c": 11.292}, "sites": [["V", "4f", "1/3", "2/3", 0.5913], ["C", "2a", 0, 0, 0], ["As", "2c", "1/3", "2/3", 0.25]], "relaxed_in": "PBEsol", "starting_structure": "a calculated one from the Materials Project", "before_relaxation": {"space_group": "P6_3/mmc", "cell": {"a": 3.114, "c": 11.252}, "sites": [["V", "4f", "1/3", "2/3", 0.5919], ["C", "2a", 0, 0, 0], ["As", "2c", "1/3", "2/3", 0.25]]}}, "values": {"volume_Å3_per_atom": 11.52, "density_g_per_cm3": 6.8, "formation_energy_eV_per_atom": -0.626, "band_gap_eV": 0.0, "magnetic_order": "none"}, "notes_on_the_results": {"notes": ["Relaxed V₂CAs: space group P6_3/mmc, 8 atoms in the primitive cell, 11.52 Å³ per atom, 6.80 g/cm³", "Neighbours: V has 3 C at 2.05 Å, 3 As at 2.52 Å and 9 V (3 at 2.72 and 6 at 3.07 Å) [VC₃As₃ octahedron, angles 75 to 97°]. C has 6 V at 2.05 Å. As has 6 V at 2.52 Å.", "Formation energy: −0.626 eV per atom, from bcc V (space group Im-3m), graphite (space group P6_3/mmc) and grey As (space group R-3m).", "Magnetism: no moments. No lower state came from starting with parallel or opposed spins.", "Band gap (PBEsol): none, so it is a metal. The density of states at the Fermi level, averaged over about 0.1 eV, is 0.65 per eV per atom."]}, "run_times": {"this_calculation": ["PBEsol single point, 11 runs: from 4 s (8 atoms, 576 k-points, light settings) to 14 s (16 atoms, 288 k-points, spin-polarised, light settings) on 4 vCPUs (AMD EPYC), summing to 96 s.", "PBEsol relaxation (8 atoms, 576 k-points, 7 steps): 10 s on 4 vCPUs (AMD EPYC).", "PBEsol single point with band energies (8 atoms, 676 k-points, bands at 204 k-points): 9 s on 4 vCPUs (AMD EPYC).", "Together these used 7.7 vCPU-minutes."]}}